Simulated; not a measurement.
{"formula": "Gd2NBr2", "space_group": "P-3m1", "property": "band gap", "method": {"name": "HSE06, without phonons or spin–orbit coupling", "program": "dft", "known_error": "In our tests HSE06 left no gap in two magnets that are measured to have one of about 1 eV or more."}, "notes": ["The calculation keeps the crystal's symmetry, so it could miss a gap that needs orbitals or charges to order, or atoms to pair.", "The remaining notes are on the crystal's structure and ground state.", "Without a U, r²SCAN+rVV10 can turn an insulating oxide or halide with moments into a metal."], "caution": "The crystal's structure or ground state is in some doubt; see the notes after the results.", "values": {"band_gap_eV": 0.0}, "structure": {"cell": {"a": 3.696, "c": 9.734}, "sites": [["Gd", "2d", "1/3", "2/3", 0.1332], ["N", "1a", 0, 0, 0], ["Br", "2d", "1/3", "2/3", 0.6649]], "relaxed_in": "r²SCAN+rVV10", "starting_structure": "a calculated one from the Open Quantum Materials Database"}, "ground_state": {"method": "r²SCAN+rVV10", "program": "dft", "energy_above_hull_meV_per_atom": 0, "band_gap_eV": 0.0, "magnetic_order": "ferromagnetic", "kind_of_order_is_decided_in_this_method": false}, "notes_on_the_results": {"notes": ["Neither spin has a gap at the Fermi level in HSE06.", "The remaining notes are on the crystal's structure and ground state.", "The magnetic order is undecided, since the lowest states are too close to rank with confidence.", "r²SCAN+rVV10 can choose the wrong magnetic order in a metal."]}, "run_times": {"this_property": ["HSE06 single point with band energies, 2 runs (5 atoms, 144 k-points, bands at 5 k-points, spin-polarised): 33 to 35 s each on 16 vCPUs (Intel Xeon).", "PBEsol+U single point, 2 runs (5 atoms, 36 k-points, spin-polarised): 3 s each on 4 vCPUs (AMD EPYC).", "PBEsol+U search for the lowest filling of the orbitals (5 atoms, 36 k-points, spin-polarised, light settings): 2 s on 4 vCPUs (AMD EPYC).", "Together these used 19 vCPU-minutes."]}}